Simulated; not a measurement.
{"material": "LaAl₀.₅Sc₀.₅O₃/KNbO₃ on NaTa₀.₇₅Nb₀.₂₅O₃(001)", "family": "junctions of perovskite oxides", "design": {"substrate": "NaTa0.75Nb0.25O3", "face": "001", "first": "LaAl0.5Sc0.5O3", "second": "KNbO3"}, "junction": "LaAl₀.₅Sc₀.₅O₃/KNbO₃ on NaTa₀.₇₅Nb₀.₂₅O₃(001)", "structure": "perovskite", "substrate": "NaTa₀.₇₅Nb₀.₂₅O₃", "face": "(001)", "method": {"program": "dft", "version": "0.2.0 for most permittivities and relaxations of superlattices", "settings": "PAW at 520 eV. Each layer is relaxed in r²SCAN as a strained bulk crystal. Its band edges are those of a dielectric-dependent hybrid, which is PBE0 with its share of exact exchange set once to the inverse of the layer's electronic permittivity in r²SCAN. r²SCAN adds the shifts from a finer k-mesh and from spin–orbit coupling. The potentials at the atoms of an r²SCAN superlattice line up the two layers, whose middles are held while the interfaces relax, and the barriers are the mean of its two interfaces'."}, "check_against_measurements": {"summary": "The barrier for holes was compared with five measured junctions (Schafranek et al., 2011; Treske et al., 2015; Baniecki et al., 2017; Kim et al., 2019; Hoffmann et al., 2026), which are too few for a verdict. Two of the five are photoemission values that their authors think 0.3 and 0.4 eV too small, and two more junctions were left out since laboratories disagree. Its mean error was 0.58 eV in a value, more than the measured values' mean size of 0.34 eV, and 0.43 eV in a change between two junctions, which beats predicting no change (0.73 eV) only through one of the five. Two barriers calculated as 1.1 eV were measured as 0.16 and 0.30 eV, and one calculated as −0.54 eV as 0.15 eV. HSE06, which hadn't been chosen beforehand, did better on the same five, with 0.37 eV in a value and 0.16 eV in a change. The barrier for electrons did worse than predicting no change, with a mean error of 1.2 eV on six junctions, whose values were derived from valence offsets and gaps, or from tunnelling fits that their authors call underestimates (Kim et al., 2017 and 2019; Cho et al., 2021). Alloys and the gaps are unchecked.", "properties": {"barrier for holes": {"bar": "missed, with too few cases, an error in a change of 0.43 eV, against a bar of 0.35 and 0.73 for predicting no change, and an error in a value of 0.58 eV, against a bar of 0.17", "least_change_taken_as_resolved": "0.75 eV"}}, "failed": {"barrier for electrons": "an error in a change of 0.83 eV, against a bar of 0.13 and 0.27 for predicting no change"}}, "warnings": "An alloy is one small ordered cell, the interfaces are undoped, and the atoms don't vibrate. Whether a layer could be grown, or would relax its strain, separate or take another structure, is untested. Each bulk layer keeps a centre of inversion, so a ferroelectric is calculated unpolarised. The superlattice's free planes can polarise. In five junctions with a titanate, barring their moves in the plane changed the r²SCAN line-up by up to 0.05 eV. Relaxed in the DFT code's r²SCAN, eleven alloys' lattice constants lay from 0.1% below to 0.8% above the interpolated ones, so an alloy's strains can be out by that much. Two B cations in equal amounts are in rock-salt order, whose gap may be far from a random alloy's. The layers share an AO plane at one interface and a BO₂ plane at the other, and the barriers are the mean of the two. Those planes leave no charge even where the cations' valences differ, so any electron gas is left out.", "definitions": "The barrier for electrons is the second layer's conduction edge less the first's, and that for holes is the first's valence edge less the second's. Of the four methods, the last is the result, and the only one that the check against measurements speaks of. The substrate only sets the lattice in the plane. Strain is positive under tension, against a lattice that in an alloy is interpolated linearly between calculated ones.", "barriers_from_the_first_layer_into_the_second_eV": {"r²SCAN": {"electrons": -3.144, "holes": 0.261}, "HSE06": {"electrons": -3.393, "holes": 0.232}, "dielectric-dependent hybrid": {"electrons": -3.491, "holes": -0.01}, "that hybrid with spin–orbit coupling": {"electrons": -3.537, "holes": -0.001}}, "calculated_alignment": "between straddling and staggered, as one barrier is under 0.1 eV", "layers": [{"material": "LaAl₀.₅Sc₀.₅O₃", "is_an_ordered_model_of_an_alloy": true, "strains_along_the_cell_vectors_in_the_plane_percent": [-1.03, -1.03], "principal_strains_in_the_plane_percent": [-1.03, -1.03], "strain_along_the_growth_percent": 0.93, "mean_bonds_A": {"Al–O": 1.911, "Sc–O": 2.071}, "mean_B_O_B_angles_degrees": {"in the plane": 158.2, "across the plane": 157.5}, "electronic_permittivity_r2scan": 4.55, "share_of_exact_exchange": 0.22, "orbitals_of_the_edges_r2scan": {"valence": {"O 2p": 0.968, "La 5p": 0.013, "La 5d": 0.008, "La 4f": 0.007}, "conduction": {"O 2p": 0.036, "Sc 3d": 0.359, "La 5d": 0.127, "La 4f": 0.473}}, "gap_eV": {"r²SCAN": 4.896, "HSE06": 6.069, "dielectric-dependent hybrid": 6.543, "that hybrid with spin–orbit coupling": 6.534}, "structure_before_relaxing_A": {"symbols": ["O", "O", "O", "O", "O", "O", "O", "O", "O", "O", "O", "O", "Al", "Sc", "Sc", "Al", "La", "La", "La", "La"], "cell": [[5.491, 0.0, 0.0], [0.0, 5.491, 0.0], [0.0, 0.0, 7.894767]], "positions": [[1.235475, 1.510025, -0.197371], [3.980975, 1.235475, 0.197371], [1.510025, 4.255525, -0.197371], [4.255525, 3.980975, 0.197371], [0.274548, 0.0, 1.973692], [2.470952, 2.7455, 1.973692], [1.235475, 1.510025, 4.144754], [3.980975, 1.235475, 3.750013], [1.510025, 4.255525, 4.144754], [4.255525, 3.980975, 3.750013], [-0.274548, 0.0, 5.921075], [3.020048, 2.7455, 5.921075], [0.0, 0.0, 0.0], [2.7455, 2.7455, 0.0], [0.0, 0.0, 3.947383], [2.7455, 2.7455, 3.947383], [2.7455, 0.0, 1.973692], [0.0, 2.7455, 1.973692], [2.7455, 0.0, 5.921075], [0.0, 2.7455, 5.921075]]}, "structure_after_relaxing_A": {"symbols": ["O", "O", "O", "O", "O", "O", "O", "O", "O", "O", "O", "O", "Al", "Sc", "Sc", "Al", "La", "La", "La", "La"], "cell": [[5.491, 0.0, 0.0], [0.0, 5.491, 0.0], [0.0495, 0.0, 7.918623]], "positions": [[1.200482, 1.477949, 7.617675], [4.029954, 1.161377, 0.301403], [1.510546, 4.329623, 7.617221], [4.340018, 4.013051, 0.300949], [0.400625, 0.056507, 1.901085], [2.369625, 2.802007, 2.058226], [1.309204, 1.584123, 4.260714], [3.921232, 1.267551, 3.658363], [1.619268, 4.223449, 4.26026], [4.231296, 3.906877, 3.657909], [5.139875, -0.056507, 6.017538], [3.170875, 2.688993, 5.860397], [0.0, 0.0, -0.0], [2.7455, 2.7455, -0.0], [0.02475, 0.0, 3.959312], [2.77025, 2.7455, 3.959312], [2.795213, -0.120266, 1.987157], [-0.024963, 2.625234, 1.972154], [2.745287, 0.120266, 5.931466], [0.074463, 2.865766, 5.946469]]}}, {"material": "KNbO₃", "is_an_ordered_model_of_an_alloy": false, "strains_along_the_cell_vectors_in_the_plane_percent": [-2.85, -2.85], "principal_strains_in_the_plane_percent": [-2.85, -2.85], "strain_along_the_growth_percent": 1.17, "mean_bonds_A": {"Nb–O": 1.968}, "mean_B_O_B_angles_degrees": {"in the plane": 179.9, "across the plane": 180.0}, "electronic_permittivity_r2scan": 5.61, "share_of_exact_exchange": 0.178, "orbitals_of_the_edges_r2scan": {"valence": {"O 2p": 0.999}, "conduction": {"Nb 4d": 1.0}}, "gap_eV": {"r²SCAN": 2.013, "HSE06": 2.909, "dielectric-dependent hybrid": 3.041, "that hybrid with spin–orbit coupling": 2.997}, "structure_before_relaxing_A": {"symbols": ["O", "O", "O", "O", "O", "O", "O", "O", "O", "O", "O", "O", "Nb", "Nb", "Nb", "Nb", "K", "K", "K", "K"], "cell": [[5.491, 0.0, 0.0], [0.0, 5.491, 0.0], [0.0, 0.0, 8.131785]], "positions": [[1.235475, 1.510025, -0.203324], [3.980975, 1.235475, 0.203324], [1.510025, 4.255525, -0.203324], [4.255525, 3.980975, 0.203324], [0.274511, 0.0, 2.032946], [2.470989, 2.7455, 2.032946], [1.235475, 1.510025, 4.269216], [3.980975, 1.235475, 3.862569], [1.510025, 4.255525, 4.269216], [4.255525, 3.980975, 3.862569], [-0.274511, 0.0, 6.098839], [3.020011, 2.7455, 6.098839], [0.0, 0.0, 0.0], [2.7455, 2.7455, 0.0], [0.0, 0.0, 4.065893], [2.7455, 2.7455, 4.065893], [2.7455, 0.0, 2.032946], [0.0, 2.7455, 2.032946], [2.7455, 0.0, 6.098839], [0.0, 2.7455, 6.098839]]}, "structure_after_relaxing_A": {"symbols": ["O", "O", "O", "O", "O", "O", "O", "O", "O", "O", "O", "O", "Nb", "Nb", "Nb", "Nb", "K", "K", "K", "K"], "cell": [[5.491, 0.0, 0.0], [0.0, 5.491, 0.0], [0.0, 0.0, 8.085394]], "positions": [[1.372115, 1.373385, 8.085507], [4.117615, 1.372115, -0.000113], [1.373385, 4.118885, 8.085507], [4.118885, 4.117615, -0.000113], [-0.000135, -0.0, 2.021349], [2.745635, 2.7455, 2.021349], [1.372115, 1.373385, 4.042584], [4.117615, 1.372115, 4.04281], [1.373385, 4.118885, 4.042584], [4.118885, 4.117615, 4.04281], [5.491135, 0.0, 6.064046], [2.745365, 2.7455, 6.064046], [0.0, -0.0, 0.0], [2.7455, 2.7455, 0.0], [0.0, -0.0, 4.042697], [2.7455, 2.7455, 4.042697], [2.745504, 6e-06, 2.021349], [-4e-06, 2.745506, 2.021349], [2.745496, -6e-06, 6.064046], [4e-06, 2.745494, 6.064046]]}}], "superlattice": {"thicknesses_A": {"KNbO₃": 22.2, "LaAl₀.₅Sc₀.₅O₃": 25.7}, "atoms_held": [1, 3, 6, 8, 11, 14, 17, 20, 23, 26, 29, 31, 34, 36, 39, 42, 45, 48, 51, 53, 56, 59, 63, 66, 70, 73, 76, 79, 82, 85, 89, 92, 95, 98, 102, 105, 108, 111, 115, 118], "structure_before_relaxing_A": {"symbols": ["O", "O", "O", "O", "O", "O", "O", "O", "O", "O", "O", "O", "O", "O", "O", "O", "O", "O", "O", "O", "O", "O", "O", "O", "O", "O", "O", "O", "O", "O", "O", "O", "O", "Nb", "Nb", "Nb", "Nb", "Nb", "Nb", "Nb", "Nb", "Nb", "Nb", "Nb", "K", "K", "K", "K", "K", "K", "K", "K", "K", "K", "K", "O", "O", "O", "O", "O", "O", "O", "O", "O", "O", "O", "O", "O", "O", "O", "O", "O", "O", "O", "O", "O", "O", "O", "O", "O", "O", "O", "O", "O", "O", "O", "O", "O", "O", "O", "O", "O", "O", "O", "Al", "Al", "Al", "Sc", "Sc", "Sc", "Sc", "Sc", "Sc", "Sc", "Al", "Al", "Al", "La", "La", "La", "La", "La", "La", "La", "La", "La", "La", "La", "La", "La"], "cell": [[5.491, 0.0, 0.0], [0.0, 5.491, 0.0], [0.160875, 0.0, 47.970358]], "positions": [[1.372115, 1.373385, 0.000113], [1.372115, 1.373385, 8.085507], [1.372115, 1.373385, 16.170901], [4.117615, 1.372115, 8.085281], [4.117615, 1.372115, 16.170675], [1.373385, 4.118885, 0.000113], [1.373385, 4.118885, 8.085507], [1.373385, 4.118885, 16.170901], [4.118885, 4.117615, 8.085281], [4.118885, 4.117615, 16.170675], [5.490865, 0.0, 2.021349], [5.490865, 0.0, 10.106743], [5.490865, 0.0, 18.192137], [2.745635, 2.7455, 2.021349], [2.745635, 2.7455, 10.106743], [2.745635, 2.7455, 18.192137], [1.372115, 1.373385, 4.042584], [1.372115, 1.373385, 12.127978], [1.372115, 1.373385, 20.213372], [4.117615, 1.372115, 4.04281], [4.117615, 1.372115, 12.128204], [4.117615, 1.372115, 20.213598], [1.373385, 4.118885, 4.042584], [1.373385, 4.118885, 12.127978], [1.373385, 4.118885, 20.213372], [4.118885, 4.117615, 4.04281], [4.118885, 4.117615, 12.128204], [4.118885, 4.117615, 20.213598], [5.491135, 0.0, 6.064046], [5.491135, 0.0, 14.14944], [2.745365, 2.7455, 6.064046], [2.745365, 2.7455, 14.14944], [2.745365, 2.7455, 22.234834], [-0.0, 0.0, -0.0], [5.491, 0.0, 8.085394], [5.491, 0.0, 16.170788], [2.7455, 2.7455, 8.085394], [2.7455, 2.7455, 16.170788], [5.491, 0.0, 4.042697], [5.491, 0.0, 12.128091], [5.491, 0.0, 20.213485], [2.7455, 2.7455, 4.042697], [2.7455, 2.7455, 12.128091], [2.7455, 2.7455, 20.213485], [2.745504, 6e-06, 2.021349], [2.745504, 6e-06, 10.106743], [2.745504, 6e-06, 18.192137], [5.490996, 2.745506, 2.021349], [5.490996, 2.745506, 10.106743], [5.490996, 2.745506, 18.192137], [2.745496, 5.490994, 6.064046], [2.745496, 5.490994, 14.14944], [5.491004, 2.745494, 6.064046], [5.491004, 2.745494, 14.14944], [5.491004, 2.745494, 22.234834], [1.163357, 1.477949, 23.913541], [1.212857, 1.477949, 31.832164], [1.262357, 1.477949, 39.750787], [4.042329, 1.161377, 24.515892], [4.091829, 1.161377, 32.434515], [4.141329, 1.161377, 40.353138], [4.029954, 1.161377, 0.301403], [1.473421, 4.329623, 23.913087], [1.522921, 4.329623, 31.83171], [1.572421, 4.329623, 39.750333], [4.352393, 4.013051, 24.515438], [4.401893, 4.013051, 32.434061], [4.451393, 4.013051, 40.352684], [4.340018, 4.013051, 0.300949], [0.413, 0.056507, 26.115574], [0.4625, 0.056507, 34.034197], [0.512, 0.056507, 41.95282], [2.382, 2.802007, 26.272715], [2.4315, 2.802007, 34.191338], [2.481, 2.802007, 42.109961], [1.321579, 1.584123, 28.475203], [1.371079, 1.584123, 36.393826], [1.420579, 1.584123, 44.312449], [3.933607, 1.267551, 27.872852], [3.983107, 1.267551, 35.791475], [4.032607, 1.267551, 43.710098], [1.631643, 4.223449, 28.474749], [1.681143, 4.223449, 36.393372], [1.730643, 4.223449, 44.311995], [4.243671, 3.906877, 27.872398], [4.293171, 3.906877, 35.791021], [4.342671, 3.906877, 43.709644], [5.10275, 5.434493, 22.313404], [5.15225, 5.434493, 30.232027], [5.20175, 5.434493, 38.15065], [5.25125, 5.434493, 46.069273], [3.18325, 2.688993, 30.074886], [3.23275, 2.688993, 37.993509], [3.28225, 2.688993, 45.912132], [5.503375, 0.0, 24.214489], [5.552875, 0.0, 32.133112], [5.602375, 0.0, 40.051735], [2.757875, 2.7455, 24.214489], [2.807375, 2.7455, 32.133112], [2.856875, 2.7455, 40.051735], [2.7455, 2.7455, -0.0], [5.528125, 0.0, 28.173801], [5.577625, 0.0, 36.092424], [5.627125, 0.0, 44.011047], [2.782625, 2.7455, 28.173801], [2.832125, 2.7455, 36.092424], [2.881625, 2.7455, 44.011047], [2.807588, 5.370734, 26.201646], [2.857088, 5.370734, 34.120269], [2.906588, 5.370734, 42.038892], [5.478412, 2.625234, 26.186643], [5.527912, 2.625234, 34.105266], [5.577412, 2.625234, 42.023889], [2.708162, 0.120266, 22.227332], [2.757662, 0.120266, 30.145955], [2.807162, 0.120266, 38.064578], [2.856662, 0.120266, 45.983201], [5.577838, 2.865766, 30.160958], [0.136338, 2.865766, 38.079581], [0.185838, 2.865766, 45.998204]]}, "structure_after_relaxing_A": {"symbols": ["O", "O", "O", "O", "O", "O", "O", "O", "O", "O", "O", "O", "O", "O", "O", "O", "O", "O", "O", "O", "O", "O", "O", "O", "O", "O", "O", "O", "O", "O", "O", "O", "O", "Nb", "Nb", "Nb", "Nb", "Nb", "Nb", "Nb", "Nb", "Nb", "Nb", "Nb", "K", "K", "K", "K", "K", "K", "K", "K", "K", "K", "K", "O", "O", "O", "O", "O", "O", "O", "O", "O", "O", "O", "O", "O", "O", "O", "O", "O", "O", "O", "O", "O", "O", "O", "O", "O", "O", "O", "O", "O", "O", "O", "O", "O", "O", "O", "O", "O", "O", "O", "Al", "Al", "Al", "Sc", "Sc", "Sc", "Sc", "Sc", "Sc", "Sc", "Al", "Al", "Al", "La", "La", "La", "La", "La", "La", "La", "La", "La", "La", "La", "La", "La"], "cell": [[5.491, 0.0, 0.0], [0.0, 5.491, 0.0], [0.160875, 0.0, 47.970358]], "positions": [[1.139279, 1.511089, -0.378543], [1.372115, 1.373385, 8.085507], [1.391207, 1.351229, 16.153558], [4.117615, 1.372115, 8.085281], [4.131474, 1.382031, 16.178569], [1.512272, 4.343978, -0.394236], [1.373385, 4.118885, 8.085507], [1.358833, 4.09301, 16.163066], [4.118885, 4.117615, 8.085281], [4.101932, 4.124088, 16.168936], [5.58773, 0.00634, 2.012319], [5.490865, 0.0, 10.106743], [5.514056, -0.008158, 18.184674], [2.660902, 2.750815, 2.110709], [2.745635, 2.7455, 10.106743], [2.721057, 2.737622, 18.192892], [1.379119, 1.345447, 4.103726], [1.372115, 1.373385, 12.127978], [1.186613, 1.535008, 20.250543], [4.135958, 1.372274, 4.036612], [4.117615, 1.372115, 12.128204], [3.863713, 1.094235, 20.243936], [1.347671, 4.104674, 4.104426], [1.373385, 4.118885, 12.127978], [1.619842, 4.345446, 20.36587], [4.1109, 4.134098, 4.037044], [4.118885, 4.117615, 12.128204], [4.334409, 3.89427, 20.142231], [5.472495, -0.001545, 6.076338], [5.491135, 0.0, 14.14944], [2.756679, 2.744221, 6.102635], [2.745365, 2.7455, 14.14944], [2.870608, 2.739441, 22.133618], [-0.050425, 0.005792, 0.103072], [5.491, 0.0, 8.085394], [5.493503, -0.00858, 16.188878], [2.7455, 2.7455, 8.085394], [2.745448, 2.737262, 16.138582], [5.496185, -0.007864, 4.134799], [5.491, 0.0, 12.128091], [5.486907, -0.009606, 20.261663], [2.739328, 2.737444, 4.009831], [2.7455, 2.7455, 12.128091], [2.769582, 2.732851, 20.187489], [2.750766, -0.019567, 2.072065], [2.745504, 6e-06, 10.106743], [2.743506, -0.01917, 18.150998], [5.471288, 2.725013, 2.071719], [5.490996, 2.745506, 10.106743], [5.498975, 2.7241, 18.136408], [2.74546, 5.487687, 6.08558], [2.745496, 5.490994, 14.14944], [5.488715, 2.741932, 6.085575], [5.491004, 2.745494, 14.14944], [5.525806, 2.722342, 22.355738], [1.50108, 1.156911, 24.075773], [1.212857, 1.477949, 31.832164], [1.272003, 1.472318, 39.733025], [4.282477, 1.337724, 24.44745], [4.091829, 1.161377, 32.434515], [4.149557, 1.174929, 40.323741], [3.893603, 1.095072, -0.000526], [1.332911, 4.129248, 24.128691], [1.522921, 4.329623, 31.83171], [1.563402, 4.32182, 39.732999], [4.134774, 4.262479, 24.420042], [4.401893, 4.013051, 32.434061], [4.439318, 4.025984, 40.324872], [4.406951, 3.883026, -0.005058], [0.347341, 0.029525, 26.167077], [0.4625, 0.056507, 34.034197], [0.50687, 0.055327, 41.890569], [2.45635, 2.762217, 26.299707], [2.4315, 2.802007, 34.191338], [2.485748, 2.80545, 42.062503], [1.289484, 1.634045, 28.458602], [1.371079, 1.584123, 36.393826], [1.420268, 1.578877, 44.211408], [3.897666, 1.229522, 27.937189], [3.983107, 1.267551, 35.791475], [4.036772, 1.280218, 43.657752], [1.686671, 4.273205, 28.441044], [1.681143, 4.223449, 36.393372], [1.716069, 4.221386, 44.215573], [4.308943, 3.860068, 27.892636], [4.293171, 3.906877, 35.791021], [4.334083, 3.913618, 43.663166], [5.344534, 5.469243, 22.19417], [5.1609, 5.430291, 30.243653], [5.20175, 5.434493, 38.15065], [5.289682, 5.448267, 45.940137], [3.17172, 2.705251, 30.082694], [3.23275, 2.688993, 37.993509], [3.232253, 2.688098, 45.842218], [5.563996, -0.018374, 24.289814], [5.552875, 0.0, 32.133112], [5.599615, 0.003137, 40.020118], [2.771086, 2.719221, 24.257039], [2.807375, 2.7455, 32.133112], [2.858365, 2.748509, 40.02498], [2.73238, 2.769867, 0.012679], [5.523377, 0.018469, 28.19267], [5.577625, 0.0, 36.092424], [5.63328, 0.003455, 43.913754], [2.80367, 2.753266, 28.185521], [2.832125, 2.7455, 36.092424], [2.868582, 2.753469, 43.948033], [2.78532, 5.432098, 26.215735], [2.857088, 5.370734, 34.120269], [2.900038, 5.378892, 41.985611], [5.522559, 2.708546, 26.156695], [5.527912, 2.625234, 34.105266], [5.583629, 2.635719, 41.972948], [2.77576, -0.048448, 22.487076], [2.761829, 0.130643, 30.15098], [2.807162, 0.120266, 38.064578], [2.867329, 0.147152, 45.871207], [5.577557, 2.877921, 30.156145], [0.136338, 2.865766, 38.079581], [0.14062, 2.867352, 45.879649]]}}, "run_times": ["r²SCAN relaxation of a strained layer in the DFT code, 4 runs (20 atoms): 26 to 62 s each on 16 vCPUs (AMD EPYC).", "r²SCAN bands and permittivity of a strained layer in the DFT code, 2 runs (20 atoms): 68 to 310 s each on 16 vCPUs (Intel Xeon).", "r²SCAN, HSE06, dielectric-dependent hybrid and spin–orbit levels of a strained layer in the DFT code, 2 runs (20 atoms): 90 to 110 s each on 16 vCPUs (AMD EPYC).", "r²SCAN relaxation of the superlattice (120 atoms): 234 s on 16 vCPUs (AMD EPYC)."]}